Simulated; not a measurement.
{"formula": "NH4RbSO4", "space_group": "Pnma", "property": "band gap", "method": {"name": "HSE06, without phonons or spin–orbit coupling, but for the values that name the coupling", "program": "dft"}, "caution": "The crystal's structure or ground state is in some doubt; see the notes after the results.", "structure": {"cell": {"a": 7.637, "b": 6.092, "c": 10.605}, "sites": [["Rb", "4c", 0.1777, 0.25, 0.104], ["N", "4c", 0.4608, 0.25, 0.8009], ["H", "4c", 0.0801, 0.25, 0.6526], ["H", "4c", 0.4773, 0.25, 0.7056], ["H", "8d", 0.1122, 0.6149, 0.3266], ["S", "4c", 0.2336, 0.25, 0.4293], ["O", "4c", 0.0424, 0.25, 0.4117], ["O", "4c", 0.2783, 0.25, 0.5665], ["O", "8d", 0.1895, 0.5507, 0.8699]], "relaxed_in": "r²SCAN", "starting_structure": "a calculated one from the Alexandria database"}, "values": {"band_gap_eV": 7.05, "gap_type": "direct", "valence_top_at": "Γ", "conduction_bottom_at": "Γ", "least_direct_gap_eV": 7.05, "band_gap_with_spin_orbit_eV": 7.05}, "ground_state": {"method": "r²SCAN", "program": "dft", "energy_above_hull_meV_per_atom": 4, "band_gap_eV": 5.91, "magnetic_order": "none"}, "notes_on_the_results": {"notes": ["Spin–orbit coupling doesn't change the gap in r²SCAN on this structure, and so is taken not to change HSE06's.", "The remaining notes are on the crystal's structure and ground state.", "The crystal's relaxation moved far from the starting structure."], "on_the_method": {"known_error": "In our tests on 19 crystals other than halides to which it gave over 6 eV, HSE06 missed the measured gap, mostly an edge of absorption, by 0.65 eV on average, and was usually too narrow."}}, "run_times": {"this_property": ["HSE06 single point with band energies (44 atoms, 12 k-points, bands at 6 k-points): 27 s on 16 vCPUs (Intel Xeon).", "r²SCAN+SOC single point with band energies (44 atoms, 24 k-points, with a search for the band edges over many further k-points): 38 s on 16 vCPUs (Intel Xeon).", "Together these used 17 vCPU-minutes.", "Of these, the runs added for a study of the band edges with spin–orbit coupling (methods run: r²SCAN+SOC) used 10 vCPU-minutes.", "A calculation may also rest on runs that weren't added for it."]}}